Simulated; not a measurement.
{"formula": "CdZnTeSe", "space_group": "I2_12_12_1", "property": "lattice thermal conductivity", "of": {"temperature_K": 600}, "method": {"name": "the phonons' Boltzmann equation with three-phonon, four-phonon and isotope scattering, and wave-like tunnelling between branches, on forces from r²SCAN+rVV10", "program": "The DFT code, phono3py 4.13 and FourPhonon 1.3, with our own scripts for the force constants", "known_error": "In our tests near 300 K, some in PBEsol, crystals that were too anharmonic for this method or had imaginary modes came out at 0.3 to 4 times the measured value."}, "notes": ["Cd and Zn are ordered here on sites with like surroundings, over which a real sample may mix them at random. The conductivity is the ordered model's. Scattering by disorder is left out, so the disordered alloy's may be several times lower, above all where it mixes unlike masses.", "Wavevectors q are in the reciprocal axes of the conventional cell.", "The values leave out spin–orbit coupling.", "The remaining notes are on the crystal's structure and ground state.", "Without spin–orbit coupling, a narrow gap in r²SCAN+rVV10 of a compound of Sb, Te, Hg or Tl can be too wide as well as too narrow.", "With spin–orbit coupling a gap in r²SCAN+rVV10 is usually too narrow, so it needn't be nearer the real one than the gap without."], "caution": "Some of these results are doubtful; see the notes after them.", "structure": {"cell": {"a": 6.113, "b": 6.133, "c": 11.994}, "sites": [["Cd", "4c", 0, 0.25, 0.1165], ["Zn", "4c", 0, 0.25, 0.6147], ["Te", "4a", 0.2758, 0, 0.25], ["Se", "4b", 0.25, 0.527, 0]], "relaxed_in": "r²SCAN+rVV10", "starting_structure": "a calculated one from the Open Quantum Materials Database"}, "values": {"conductivity_W_per_m_K": null}, "ground_state": {"method": "r²SCAN+rVV10", "program": "dft", "energy_above_hull_meV_per_atom": 44, "magnetic_order": "none"}, "notes_on_the_results": {"notes": ["The conductivity isn't settled, since in displacements as large as thermal motion's at 600 K the cubic forces are 32.2% of the harmonic ones, and we trust force constants of the lattice at rest only up to 30%. Its phonons' widths are on average 4.6% of their frequencies. The fitted force constants give no imaginary phonon.", "The solution itself came to 1.83 W/(m K), as a mean over directions. That and the figures below may be far off, and count as no values. In our tests, crystals that were too anharmonic mostly came out at 0.4 to 0.9 times their measured conductivities, but CuI at 4 times. The force constants were fitted to the forces in 178 randomly displaced supercells, with Born charges found by perturbation theory with r²SCAN.", "By direction, the solution came to 1.94 W/(m K) along a, 1.88 along b and 1.66 along c.", "The heat capacity is 1.46 MJ/(m³ K). In displacements as large as classical thermal motion's, the cubic forces are 32% of the harmonic ones. The strongest bonds set that figure, which says little of a loosely held atom. Over all the modes, most of which carry little heat, the phonons' widths are on average 4.6% of their frequencies, and would be 2.7% without four-phonon scattering. Four-phonon collisions make 31% of the scattering of those that carry the heat.", "Half of the heat is carried by phonons below 27 cm⁻¹, and nine tenths below 82, in a spectrum that reaches 217. Half is carried by free paths of over 41 nm, in modes that hold 0.67% of the heat capacity. Half is carried by phonons that are faster than 1.9 km/s, and half by those that live longer than 22 ps. These medians follow whichever modes still carry the heat, so more scattering can raise them.", "By frequency, in steps of 20 cm⁻¹ from zero, the shares of the heat are 35, 39, 9, 6, 6 and 2%, with 3% above 120. By branch, counted from the lowest at each wavevector, the first 6 carry 30, 26, 20, 1, 2 and 2%, and the other 18 together 18%.", "These are the 8 modes with the largest shares of the heat on this mesh of 1,210 wavevectors, each with its number of equivalent wavevectors, its frequency, speed and lifetime, and their joint share: branch 3 at q = (1/11, 1/11, 0), ×4, 27 cm⁻¹, 3.7 km/s, 39 ps, 2.9%; branch 3 at q = (0, 0, 1/5), ×2, 19 cm⁻¹, 3.4 km/s, 68 ps, 2.8%; branch 3 at q = (0, 1/11, 0), ×2, 18 cm⁻¹, 3.5 km/s, 71 ps, 2.8%; branch 3 at q = (1/11, 0, 0), ×2, 17 cm⁻¹, 3.5 km/s, 69 ps, 2.6%; branch 3 at q = (1/11, 0, 1/5), ×4, 28 cm⁻¹, 3.5 km/s, 28 ps, 2.1%; branch 1 at q = (1/11, 0, 0), ×2, 10 cm⁻¹, 2.0 km/s, 160 ps, 2.1%; branch 2 at q = (0, 0, 1/5), ×2, 12 cm⁻¹, 2.0 km/s, 130 ps, 1.9%; branch 1 at q = (0, 0, 1/5), ×2, 11 cm⁻¹, 2.0 km/s, 120 ps, 1.9%. The modes nearest Γ also stand for the longer waves that the mesh misses, so their shares, and those of the lowest frequencies, depend on the mesh. The four-phonon rates are sampled at random, so the lifetime and share of a mode that is scattered mostly that way can be far off.", "It would be 51% higher without four-phonon scattering, the same with one isotope of each element, and 1% lower by relaxation times, which treat every collision as resisting the flow. Tunnelling between modes gives 8% of it, or 0.14 W/(m K), which is left out of the shares of the heat above. Our own correction for the longest sound waves, which phono3py's mesh samples poorly, gives 13% of the conductivity. In grains of 100 nm, whose walls scatter every phonon, it is 1.22 W/(m K), or 67% as much. That includes 0.14 W/(m K) of tunnelling, which was calculated again with the walls' scattering added to the modes' widths. Of the heat in those grains, tunnelling aside, half is carried below 34 cm⁻¹ and nine tenths below 97, and the lowest three branches carry 64%. With tunnelling, the conductivity within such a grain is 1.32 W/(m K) along a, 1.28 along b and 1.07 along c. Tunnelling isn't calculated again for the mean values without four-phonon scattering and with one isotope of each element, but is held at 0.14 W/(m K).", "By the fitted force constants, the lowest optical mode at Γ is 44 cm⁻¹, with 56% of its kinetic energy on Cd, 18% on Te and 18% on Se; and the lowest mode of the waves that double the cell, at q = (1/2, 1/2, 0), is 33 cm⁻¹, with 48% of its kinetic energy on Cd and 40% on Te. Under 40 cm⁻¹ the fit can be off by tens of cm⁻¹, and can hide a weak instability. A mode can be low because its atoms are heavy, so these shares needn't show which atom is held most loosely.", "At 600 K its phonons are strongly damped. Heat then also shifts their frequencies, which is left out, and can change the value by a third or more.", "A separate calculation of its harmonic spectrum, by frozen waves, found no imaginary mode at its own wavevectors."]}, "run_times": {"this_property": ["Drawing of randomly displaced supercells: 2 s on 4 vCPUs (AMD EPYC).", "r²SCAN+rVV10 single point, 162 runs: from 8 s (24 atoms, 12 k-points) to 27 s (40 atoms, 16 k-points) on 16 vCPUs, summing to 37 min.", "r²SCAN+rVV10 single point, 20 runs (24 atoms, 9 k-points): 23 to 27 s each on 4 vCPUs (AMD EPYC), summing to 8.4 min.", "r²SCAN DFPT permittivity and Born charges with their ground state (8 atoms, 96 k-points, 384-point k-mesh for the density and further k-points of its own for the field's response): 70 s on 16 vCPUs (AMD EPYC).", "phono3py and FourPhonon, phonon Boltzmann transport with three-phonon scattering and randomly sampled four-phonon processes, after a fit of force constants to given forces (8 atoms, 1,210 three-phonon q-points): 4.1 min on 16 vCPUs (AMD EPYC).", "Together these used 12 vCPU-hours."]}}